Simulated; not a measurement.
{"formula": "Na2Li6PtO6", "space_group": "R-3", "property": "refractive index and optical absorption", "method": {"name": "r²SCAN by independent particles, moved to HSE06's gap, without excitons, local fields, phonons or spin–orbit coupling", "program": "dft", "known_error": "In our tests on 54 crystals with direct gaps over 1.2 eV, it missed the refractive index measured below the gap by 3% on average, while Abbe numbers were about a quarter too high, and absorption near the edge was often only half the measured."}, "notes": ["If p, d or f levels of Pt form a band edge, spin–orbit coupling mixes them, which can brighten a weak or forbidden transition, though not one that parity forbids, and can shrink the spread between polarisations.", "If this gap lies between the filled and the empty d levels of Pt, excitations within that shell can absorb light far below it.", "The onsets share the error of HSE06's gap. We have no test on such crystals, and in our tests on nine compounds of Pd, Pt or Ir without moments, none an oxide, fluoride or chloride, HSE06 missed the measured gap by 0.3 eV on average, either way.", "Coordinates of k are in the reciprocal axes of the conventional cell.", "The remaining notes are on the crystal's structure and ground state.", "In our tests on compounds of Rh, Ir, Pd, Pt or Au with oxygen or a halogen, the gap in r²SCAN was typically 30 to 50% narrower than HSE06's, which may itself be too wide."], "structure": {"cell": {"a": 5.536, "c": 15.397}, "sites": [["Na", "6c", 0, 0, 0.335], ["Li", "18f", 0.0147, 0.3187, 0.213], ["Pt", "3a", 0, 0, 0], ["O", "18f", 0.0078, 0.3017, 0.0839]], "relaxed_in": "r²SCAN", "starting_structure": "a calculated one, made by putting other elements into a structure from the Materials Project or the Crystallography Open Database and relaxing it with the learned potential PET-OMat"}, "values": {"refractive_index_at_long_wavelengths": 1.92, "electronic_permittivity": 3.69, "refractive_index_at_589_nm": 1.98, "refractive_index_at_589_nm_by_polarisation": {"across c": 1.94, "along c": 2.05}, "birefringence_at_long_wavelengths": 0.097, "birefringence_at_589_nm": 0.115, "abbe_number": 22, "onset_of_direct_absorption_at_1_per_μm_eV": 3.89, "onset_above_band_gap_eV": 0.09, "onset_of_direct_absorption_at_10_per_μm_eV": 4.16, "direct_absorption_at_589_nm_per_μm": 0, "efficiency_of_an_ideal_solar_cell_0.5_μm_thick_by_direct_absorption_percent": 0.1}, "ground_state": {"method": "r²SCAN", "program": "dft", "energy_above_hull_meV_per_atom": 21, "magnetic_order": "none"}, "notes_on_the_results": {"notes": ["Every transition is moved up by 1.34 eV, which makes the least direct gap 3.80 eV, as in HSE06. That is also its band gap.", "The transition across r²SCAN's least direct gap, at the zone-boundary point k = (0, 0.5, 1), is forbidden or nearly so: its Kane energy 2|p|²/m is under 0.01 eV. The first transition at that point whose mean Kane energy is 1 eV or more lies 3.01 eV higher.", "Some polarisation reaches 1 per μm at 3.86 eV, and at 3.95 eV all of them do, a spread of 0.09 eV. By axis, it is first reached at 3.95 eV across c and 3.86 eV along c.", "Up to 11 eV, the mean ε₂, smoothed by 0.1 eV, has peaks of 1.6 at 4.3 eV, 5.7 at 5.8 eV and 7.0 at 7.2 eV."]}, "run_times": {"this_property": ["HSE06 single point (15 atoms, 4×4×4 k-mesh): 14 s on 16 vCPUs (Intel Xeon).", "r²SCAN single point with independent-particle optics (15 atoms, 5×5×5 k-mesh, 86 bands, k·p interpolation between the k-points): 48 s on 4 vCPUs (Intel Xeon).", "r²SCAN single point with independent-particle optics (15 atoms, 5×5×5 k-mesh, 1 k-point for the optics, 25 empty bands): 23 s on 4 vCPUs (Intel Xeon).", "Together these used 8.5 vCPU-minutes."]}}